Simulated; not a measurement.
{"formula": "Nd4MnOSe6", "space_group": "P6_3mc", "property": "lattice thermal conductivity", "of": {"temperature_K": 600}, "method": {"name": "the phonons' Boltzmann equation with three-phonon, four-phonon and isotope scattering but none by spins, and wave-like tunnelling between branches, on forces from r²SCAN", "program": "Our DFT code, phono3py 4.13 and FourPhonon 1.3, with our own scripts for the force constants", "known_error": "In our tests near 300 K, some in PBEsol, crystals that were too anharmonic for this method or had imaginary modes came out at 0.3 to 4 times the measured value."}, "notes": ["The forces are those of the antiferromagnetic state that was calculated, at 0 K. Heat that the spins carry is left out, and so is their scattering of phonons. That scattering would lower the lattice's part, above all where the spins are disordered. In our test at 300 K, MnF₂, MnO and MnTe, and NiO and Fe₂O₃ with a U, came out at 0.7 to 1.4 times their measured conductivities, but Cr₂O₃ at 3.4 times.", "An element's sites are numbered in the order in which the structure lists them.", "Wavevectors q are in the reciprocal axes of the conventional cell.", "Our tests of these vibrations against measurement had no crystal with a partly filled 4f shell in the core.", "The remaining notes are on the crystal's structure and ground state.", "Nd is calculated as trivalent, with its 4f electrons held in the core, so their moment and levels are left out. Its PAW file is pslibrary's, regenerated with an added f projector that was set by agreement with VASP.", "r²SCAN can choose the wrong magnetic order, or give one to a crystal that really has none."], "caution": "Some of these results are doubtful; see the notes after them.", "values": {"conductivity_W_per_m_K": null}, "structure": {"cell": {"a": 9.671, "c": 7.012}, "sites": [["Nd", "2b", "1/3", "2/3", 0], ["Nd", "6c", 0.2008, 0.7992, 0.454], ["Mn", "2a", 0, 0, 0.2851], ["O", "2b", "1/3", "2/3", 0.3355], ["Se", "6c", 0.1266, 0.8734, 0.0587], ["Se", "6c", 0.4689, 0.5311, 0.7381]], "relaxed_in": "r²SCAN", "starting_structure": "a measured one from the Crystallography Open Database"}, "ground_state": {"method": "r²SCAN", "program": "our DFT code", "energy_above_hull_meV_per_atom": 18, "magnetic_order_without_4f_moments": "antiferromagnetic"}, "notes_on_the_results": {"notes": ["The conductivity isn't settled, since at 600 K the calculated widths of its phonons are on average 12.1% of their frequencies, and we trust this perturbation theory only up to 8%. Without four-phonon scattering, whose calculated rates are unsure once they are so high, the mean width would be 8.0%. The fitted force constants give no imaginary phonon.", "The solution itself came to 0.40 W/(m K), as a mean over directions. That and the figures below may be far off, and count as no values. In our tests, crystals that were too anharmonic mostly came out at 0.4 to 0.9 times their measured conductivities, but CuI at 4 times. The force constants were fitted to the forces in 58 randomly displaced supercells, with Born charges found by perturbation theory in our DFT code with PBEsol+U, on the crystal as relaxed in that, with a U of 3.9 eV on Mn.", "By direction, the solution came to 0.39 W/(m K) in the plane of a and b, and 0.43 along c.", "The heat capacity is 1.73 MJ/(m³ K). In displacements as large as classical thermal motion's, the cubic forces are 25% of the harmonic ones. The strongest bonds set that figure, which says little of a loosely held atom. Over all the modes, most of which carry little heat, the phonons' widths are on average 12.1% of their frequencies, and would be 8.0% without four-phonon scattering. Four-phonon collisions make 33% of the scattering of those that carry the heat.", "Half of the heat is carried by phonons below 55 cm⁻¹, and nine tenths below 150, in a spectrum that reaches 404 and whose widest gap runs from 207 to 375. Half is carried by free paths of over 0.84 nm, in modes that hold 1.5% of the heat capacity. Half is carried by phonons that are faster than 1.2 km/s, and half by those that live longer than 0.74 ps. These medians follow whichever modes still carry the heat, so more scattering can raise them.", "By frequency, in steps of 20 cm⁻¹ from zero, the shares of the heat are 11, 32, 11, 12, 6, 10, 5, 4 and 5%, with 3% above 180. By branch, counted from the lowest at each wavevector, the first 6 carry 4, 18, 8, 4, 13 and 3%, and the other 66 together 51%.", "These are the 8 modes with the largest shares of the heat on this mesh of 225 wavevectors, each with its number of equivalent wavevectors, its frequency, speed and lifetime, and their joint share: branch 2 at q = (1/5, 0, 1/9), ×12, 21 cm⁻¹, 2.0 km/s, 3.2 ps, 7.4%; branch 2 at q = (1/5, 0, 0), ×6, 17 cm⁻¹, 2.0 km/s, 4.3 ps, 6.4%; branch 5 at q = (1/5, 0, 0), ×6, 33 cm⁻¹, 3.2 km/s, 1.2 ps, 4.6%; branch 5 at q = (1/5, 0, 1/9), ×12, 38 cm⁻¹, 3.2 km/s, 0.74 ps, 4.5%; branch 11 at q = (1/5, 0, 1/3), ×12, 70 cm⁻¹, 2.5 km/s, 1.3 ps, 3.6%; branch 3 at q = (0, 0, 1/9), ×2, 23 cm⁻¹, 4.3 km/s, 2.4 ps, 3.5%; branch 5 at q = (0, 0, 2/9), ×2, 45 cm⁻¹, 4.1 km/s, 1.8 ps, 2.2%; branch 10 at q = (0, 0, 1/3), ×2, 66 cm⁻¹, 3.6 km/s, 2.1 ps, 1.8%. The modes nearest Γ also stand for the longer waves that the mesh misses, so their shares, and those of the lowest frequencies, depend on the mesh. The four-phonon rates are sampled at random, so the lifetime and share of a mode that is scattered mostly that way can be far off.", "It would be 21% higher without four-phonon scattering, the same with one isotope of each element, and the same by relaxation times. Tunnelling between modes gives 74% of it, or 0.30 W/(m K), which is left out of the shares of the heat above. Our own correction for the longest sound waves, which phono3py's mesh samples poorly, gives 3% of the conductivity. In grains of 100 nm, whose walls scatter every phonon, it is 0.40 W/(m K), or 100% as much. That includes 0.30 W/(m K) of tunnelling, which was calculated again with the walls' scattering added to the modes' widths. Of the heat in those grains, tunnelling aside, half is carried below 56 cm⁻¹ and nine tenths below 151, and the lowest three branches carry 28%. With tunnelling, the conductivity within such a grain is 0.39 W/(m K) along a, 0.39 along b and 0.43 along c. Tunnelling isn't calculated again for the mean values without four-phonon scattering and with one isotope of each element, but is held at 0.30 W/(m K).", "By the fitted force constants, the lowest optical mode at Γ is 23 cm⁻¹, moving the atoms mostly perpendicular to c, with 72% of its kinetic energy on Nd (68% on Nd1) and 28% on Se (28% on Se2); and the lowest mode of the waves that double the cell, at M, is 15 cm⁻¹, moving the atoms mostly perpendicular to c, with 67% of its kinetic energy on Nd (60% on Nd1) and 32% on Se (29% on Se2). Under 40 cm⁻¹ the fit can be off by tens of cm⁻¹, and can hide a weak instability. A mode can be low because its atoms are heavy, so these shares needn't show which atom is held most loosely.", "At 600 K its phonons are strongly damped. Heat then also shifts their frequencies, which is left out, and can change the value by a third or more. The 4f levels of Nd, which scatter phonons and hold heat in a real crystal, are left out.", "A separate calculation of its harmonic spectrum, by frozen waves, found no imaginary mode at its own wavevectors.", "The remaining notes are on the crystal's structure and ground state.", "Without a U, the gap in r²SCAN of a compound with moments on an open d shell can be several times too narrow."]}, "run_times": {"this_property": ["Drawing of randomly displaced supercells: 2 s on 4 vCPUs (AMD EPYC).", "Our DFT code, r²SCAN single point, 62 runs (spin-polarised): from 27 s (96 atoms, 2 k-points) to 5.7 min (120 atoms, 12 k-points) on 16 vCPUs (AMD EPYC), summing to 73 min.", "Our DFT code, PBEsol+U single point (24 atoms, 36 k-points, spin-polarised): 2.1 min on 4 vCPUs (Intel Xeon).", "Our DFT code, PBEsol+U single point (24 atoms, 96 k-points, spin-polarised): 57 s on 16 vCPUs (AMD EPYC).", "Our DFT code, PBEsol+U relaxation (24 atoms, 36 k-points, spin-polarised, 8 steps): 4.3 min on 16 vCPUs (AMD EPYC).", "Our DFT code, PBEsol+U single point with band energies, 2 runs (24 atoms, 96 k-points, spin-polarised): 1.8 min (bands at 50 k-points) and 2.2 min (bands at 48 k-points) on 16 vCPUs (AMD EPYC).", "Our DFT code, PBEsol+U DFPT permittivity and Born charges with their ground state (24 atoms, 36 k-points, 288-point k-mesh for the field's response in a reduced basis, spin-polarised): 12 min on 32 vCPUs (Intel Xeon).", "phono3py and FourPhonon, phonon Boltzmann transport with three-phonon scattering and randomly sampled four-phonon processes, after a fit of force constants to given forces (24 atoms, 225 three-phonon q-points): 3.0 min on 16 vCPUs (AMD EPYC).", "Together these used 29 vCPU-hours."]}}